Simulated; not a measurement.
{"formula": "Ni2NbAl", "space_group": "Fm-3m", "property": "relaxed structure and ground state", "method": {"name": "optB88-vdW", "program": "VASP 6.6.1", "in_general": "The crystal is relaxed with density functional theory in VASP, a plane-wave PAW code, using optB88-vdW, a nonlocal van der Waals functional, with spin. DFT starts from a learned potential's guess (PET-MAD or PET-OMat) where that lies near the starting structure, and from the starting structure too where the guess goes far. A few collinear magnetic orders are tried wherever a moment survives, and the relaxation keeps the starting symmetry unless such an order lowers it. All this is at 0 K, for perfectly ordered crystals, without zero-point energy, spin–orbit coupling or a Hubbard U. VASP gives the energies, forces and stresses, and our own optimiser moves the atoms and the cell, with the stress corrected for the finite cutoff."}, "structure": {"cell": {"a": 5.99}, "sites": [["Ni", "8c", 0.25, 0.25, 0.25], ["Nb", "4a", 0, 0, 0], ["Al", "4b", 0.5, 0.5, 0.5]], "relaxed_in": "optB88-vdW", "starting_structure": "a calculated one from the Materials Project", "before_relaxation": {"space_group": "Fm-3m", "cell": {"a": 5.961}, "sites": [["Ni", "8c", 0.25, 0.25, 0.25], ["Nb", "4a", 0, 0, 0], ["Al", "4b", 0.5, 0.5, 0.5]]}}, "values": {"volume_Å3_per_atom": 13.43, "density_g_per_cm3": 7.33, "formation_energy_eV_per_atom": -0.45, "band_gap_eV": 0.0, "magnetic_order": "none"}, "notes_on_the_results": {"notes": ["Relaxed Ni₂NbAl: space group Fm-3m, 4 atoms in the primitive cell, 13.43 Å³ per atom, 7.33 g/cm³", "Neighbours: Ni has 4 Nb at 2.59 Å, 4 Al at 2.59 Å and 6 Ni at 2.99 Å. Nb has 8 Ni at 2.59 Å and 6 Al at 2.99 Å. Al has 8 Ni at 2.59 Å and 6 Nb at 2.99 Å.", "Formation energy: −0.450 eV per atom, from ferromagnetic fcc Ni (space group Fm-3m), bcc Nb (space group Im-3m) and fcc Al (space group Fm-3m).", "Magnetism: no moments. No lower state came from starting with parallel or opposed spins.", "Band gap (optB88-vdW): none, so it is a metal. The density of states at the Fermi level, averaged over about 0.1 eV, is 0.58 per eV per atom."]}, "run_times": {"this_calculation": ["VASP, optB88-vdW single point, 11 runs (light settings): from 23 s (4 atoms, 432 k-points) to 2.4 min (8 atoms, 256 k-points, spin-polarised) on 16 vCPUs, summing to 13 min.", "The learned potential PET-OMat, finite-difference Hessian to precondition DFT's relaxation, 2 runs (4 atoms): 8 to 11 s each on 4 vCPUs (Intel Xeon).", "VASP, optB88-vdW relaxation, 2 runs (4 atoms): 2.0 min (7×7×7 k-mesh, 5 steps) and 3.6 min (2,000 k-points, 4 steps) on 16 vCPUs (Intel Xeon).", "VASP, optB88-vdW single point with band energies (4 atoms, 9×9×9 k-mesh, bands at 83 k-points): 50 s on 16 vCPUs (Intel Xeon).", "Together these used 5.2 vCPU-hours."]}}